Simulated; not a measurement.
{"formula": "SrLa4Ag5", "space_group": "P4/mmm", "property": "optical response and colour of a metal", "method": {"name": "r²SCAN", "program": "dft", "known_error": "In our tests on 21 metals, its reflectance near 633 nm missed the measured one by 4 percentage points in the median, but by 19 to 28 in copper, TiN and AuAl₂, and in an earlier test by 38 in VN."}, "notes": ["The spectrum is that of independent particles, without local fields or spin–orbit coupling. The free electrons' damping isn't calculated, but taken as 0.1 eV. The transitions between bands are smeared by 0.1 eV, and their lifetimes, which would smooth peaks and dips, are left out.", "A reflectance is a flat surface's at normal incidence, and the colour is that of its mirror reflection in daylight. They and ε are means over polarisations. The film is free-standing and has that mean ε, and the sunlight is AM1.5G. The sphere is far smaller than the wavelength, and a value for a range is a mean over photon energy. The dip is the lowest clear local minimum from 390 to 750 nm, and its place is only rough.", "r²SCAN puts the filled d bands of Ag too high, so any transitions from them begin too low, in a true metal by some tenths of an eV. r²SCAN misplaces the f levels of La, so the transitions from or to them are unreliable.", "The lowest plasmon is taken as the first energy at which ε₁ rises through zero with an ε₂ under 2, or under 5 if that zero is sharp. The strongest peak of energy loss can lie far higher. Over 8 eV ε₁ often grazes zero, so the plasmon can be many eV wide, and another zero could have counted. Its energy hasn't been tested against measurement."], "structure": {"cell": {"a": 3.831, "c": 19.195}, "sites": [["Sr", "1a", 0, 0, 0], ["La", "2g", 0, 0, 0.203], ["La", "2g", 0, 0, 0.4016], ["Ag", "1d", 0.5, 0.5, 0.5], ["Ag", "2h", 0.5, 0.5, 0.1098], ["Ag", "2h", 0.5, 0.5, 0.3014]], "relaxed_in": "r²SCAN", "starting_structure": "a calculated one from the Alexandria database"}, "values": {"unscreened_plasma_energy_of_free_electrons_eV": 4.11, "least_unscreened_plasma_energy_over_polarisations_eV": 3.24, "polarisation_of_plasmon_and_onset": "across c", "lowest_plasmon_eV": 10.61, "interband_onset_eV": null, "reflectance_percent": {"450 nm": 42, "550 nm": 54, "633 nm": 50, "650 nm": 51}, "permittivity_at_633_nm": {"ε1": -3.0, "ε2": 11}, "dip_in_reflectance": {"wavelength_nm": 600, "reflectance_percent": 49}, "interband_ε2": {"0.5 eV": 60, "0.75 eV": 37, "1 eV": 23, "1.25 eV": 17, "1.5 eV": 13, "2 eV": 11, "3 eV": 6.9, "5 eV": 5.1}, "plasmonic_quality_−ε1/ε2_at_633_nm": 0.27, "colour_CIELAB": {"L*": 77, "a*": -5, "b*": 9, "C*": 10}, "sunlight_absorbed_by_an_opaque_piece_percent": 41, "daylight_through_a_10_nm_film_percent": 39, "width_of_hyperbolic_range_eV": 0.0, "absorption_of_a_small_sphere_in_water_um2_per_um3": {"400 to 700 nm": 29, "700 to 1350 nm": 8.2}, "mean_interband_ε2_from_800_to_2500_nm": 27}, "ground_state": {"method": "r²SCAN", "program": "dft", "energy_above_hull_meV_per_atom": 16, "magnetic_order": "none"}, "notes_on_the_results": {"notes": ["The free electrons' plasma energy is 4.11 eV (4.5 across c and 3.2 along c). The plasmon is given for light polarised across c, where the crystal conducts best. That polarisation's ε₁ first rises through zero at 3.91 eV, but with an ε₂ of 5.7 that is too damped to count as a plasmon. The lowest zero that is sharp, or has little loss, is the plasmon at 10.61 eV.", "For light polarised across c, the ε₂ of the transitions between bands is already over 1 at 0.3 eV, the lowest energy that is looked at, so no onset is given. A clear window, in which it stays under 1 just above the plasmon, is looked for only where the plasmon lies under 5 eV.", "The absorption of a small sphere of it in water has no strong, clear peak between 0.5 and 5 eV, but rises to 63 μm² per μm³ by 5 eV. The sphere's plasmon needs ε₁ near −3.5 and a small ε₂.", "From 4.37 eV to 4.76 eV, ε₁ is negative for one polarisation and positive for another, and that is the widest of several such stretches. But to count as hyperbolic it has to be larger in size than ε₂ in both, and no such range is 0.05 eV wide. Within that stretch it comes nearest at 4.56 eV, where ε is 0.49 + 5.4i across c and −0.48 + 5.2i along c."]}, "run_times": {"this_property": ["r²SCAN single point with independent-particle optics (10 atoms, 256 k-points, 128-point k-mesh for the optics, 208 bands, k·p interpolation between the k-points): 3.3 min on 4 vCPUs (AMD EPYC)."]}}